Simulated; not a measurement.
{"formula": "CsAu3S2", "space_group": "P-3m1", "property": "large polarons", "method": {"name": "r²SCAN+rVV10, by Fröhlich's model and Feynman's solution of it, from the band masses, the Born charges and the vibrations at Γ, with the response to a field in r²SCAN", "program": "dft", "known_error": "In our tests on six simple semiconductors and halides, the electrons' coupling lay within 20% of the value that follows from measurements in five (listed by Devreese, arXiv:cond-mat/0004497) and was half of it in CuCl (whose measured phonon we took from memory), and holes, edges of d or f bands and compounds of Pb, Bi or Po weren't tested."}, "notes": ["Spin–orbit coupling is left out. Where an edge is made of the levels of Au, other than s levels, it can change that carrier's mass severalfold, and the other values change with the mass.", "Masses are in electron masses, at the polar phonons' energy from each band edge, and α is the Fröhlich coupling. The model leaves out short-range forces, which can trap a carrier whatever its α.", "The remaining notes are on the crystal's structure and ground state.", "The gap in r²SCAN+rVV10 is typically 20 to 30% too narrow, by our tests.", "With spin–orbit coupling a gap in r²SCAN+rVV10 is usually too narrow, so it needn't be nearer the real one than the gap without."], "caution": "Some of these results are doubtful; see the notes after them.", "structure": {"cell": {"a": 6.218, "c": 4.984}, "sites": [["Cs", "1a", 0, 0, 0], ["Au", "3f", 0.5, 0, 0.5], ["S", "2d", "1/3", "2/3", 0.2021]], "relaxed_in": "r²SCAN+rVV10", "starting_structure": "a measured one from the Crystallography Open Database"}, "values": {"electron_frohlich_coupling": null, "electron_polaron_binding_meV": null, "electron_polaron_mass_m_e": null, "hole_frohlich_coupling": null, "hole_polaron_binding_meV": null, "hole_polaron_mass_m_e": null, "mean_longitudinal_polar_phonon_meV": null}, "ground_state": {"method": "r²SCAN+rVV10", "program": "dft", "energy_above_hull_meV_per_atom": 0, "magnetic_order": "none"}, "notes_on_the_results": {"notes": ["A polar vibration is so soft that the coupling depends on small errors in the forces. The lowest polar one lies at 50 cm⁻¹, and its kinetic energy is 83% Cs and 16% Au. Adding (2.5 meV)² to the square of each vibration's energy changes the coupling by more than our limit of 8%.", "ε∞ is 5.58 and ε₀ is 7.56, and 1/ε∞ − 1/ε₀, as a mean over directions, is 0.0480. The longitudinal polar modes that screen most lie between 7 and 39 meV. One mean stands for them only roughly. Of all this, only ε∞ counts as a value.", "Electrons, at M: the conductivity mass is 0.35, and α uses ⟨√m⟩² = 0.36. Summed over the polar modes, α is 1.12, and with a mean phonon of 10 meV the length √(ħ/2mω) is 32.6 Å. The polaron is bound by 11.2 meV, and its mass is 0.43. Another valley at A, 0.08 eV further from the gap, is left out. None of these numbers for the electrons counts as a value, since they rest on that soft vibration.", "Holes, at A: the conductivity mass is 0.55, and α uses ⟨√m⟩² = 0.56, over 2 bands. Summed over the polar modes, α is 1.46, and with a mean phonon of 10 meV the length √(ħ/2mω) is 26.3 Å. The polaron is bound by 14.5 meV, and its mass is 0.74. By direction and band, the masses run from about 0.30 to 2.1 or more, so one mass stands for them only roughly. None of these numbers for the holes counts as a value, since they rest on that soft vibration.", "The remaining notes are on the crystal's structure and ground state.", "Learned potentials relaxed some other structures of this formula and put them higher, and DFT didn't calculate them, so one may still be lower."]}, "run_times": {"this_property": ["r²SCAN+rVV10 finite-difference Γ-point phonons with their ground state (6 atoms, 150 k-points): 22 s on 16 vCPUs (AMD EPYC).", "r²SCAN DFPT permittivity and Born charges with their ground state (6 atoms, 150 k-points, further k-points of its own for the field's response): 17 s on 16 vCPUs (AMD EPYC).", "r²SCAN+rVV10 single point with band energies, 5 runs (6 atoms, 80 k-points): from 6 s (bands at 19 k-points) to 12 s (bands at 98 k-points) on 4 vCPUs (AMD EPYC), summing to 44 s.", "Together these used 13 vCPU-minutes."]}}